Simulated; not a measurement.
{"film": "amorphous In–Ga–Zn oxide (In:Ga:Zn = 2:3:1)", "defect": "an oxygen vacancy", "series": "Oxygen vacancies in amorphous In–Ga–Zn oxide (In:Ga:Zn = 2:3:1), from site to site", "method": "Plane-wave PAW DFT in our DFT code, at the one k-point (¼, ¼, ¼) and at the film's own fixed lattice. r²SCAN found the structures, with the middle of a smooth cutoff at 330 eV in the searches and then at 540 eV. HSE06, DD-PBE0 and HISS are single points at those structures, at 510 eV. DD-PBE0 has 1/ε∞ = 0.282 of exact exchange, by the film's calculated ε∞, and HISS is a double range-separated hybrid. An even number of electrons was relaxed without spin, and then tested for a lower magnetic state in r²SCAN, but in the hybrids only at saddles with a narrow gap. \"HSE06, relaxed\" is no single point, but has each structure converged again in HSE06. At each charge DFT relaxed starting structures about the site, and for a full shell that stayed there a learned potential proposed more. The lowest form at the site was taken, which needn't be the lowest in the cell. Where hops were searched, it then settled, step by step, into any lower minimum that it reaches with its electrons kept, either over less than 0.2 eV or, if that minimum is no hop away, by a way no higher than its lowest hop. Values are for the settled form unless they say otherwise. A vacancy lies at that O site of the perfect film which is left over when all O are matched to those by the least movement, so it can move while trapped electrons stay on some of the same metals. An ionised one often settles at another site, and its main level then includes that move. Annealing, which wasn't done, would let an ionised one find lower sites and the glass close up further about it, and so raise its levels. A formation energy has the Fermi level at the conduction edge, counts O from ½O₂ and H from ½H₂ at rest, and has Kumagai and Oba's correction for a charge's images. A level (q/q′) is the Fermi level at which those charges tie. Levels are counted from the same method's conduction edge in the perfect cell, with its atoms at rest, so a negative one is in the gap and a positive one in the band. That edge is at Γ, from a 2×2×2 mesh. Electrons that spread over more than a quarter of the atoms are the band's, and give no value. Atoms' shares and charges, lengths and harmonic wavenumbers are r²SCAN's. A free energy adds the ideal gas and three modes for each atom that comes or goes, and no other change in the film's vibrations or edges. To see whether the glass itself had relaxed, each full shell's form was undone, with any missing O put back in the best of up to 25 holes. A form one hop away wasn't, and may include such a gain. It's the end of one of the lowest few hops, and others may end lower. In, Ga and Zn count as bonded to O within 2.65, 2.35 and 2.5 Å, and to H within 2.45, 2.2 and 2.25. A bond to O is broken or made if it passes that by 0.15 Å on both sides. Coordinates are in Å from the O, the vacant site, the H or the middle of two H.", "film's_making": "The film is modelled by 8 cubic, periodic and stoichiometric cells of 174 atoms, with no surface and no hydrogen of their own. A learned potential cooled each from a melt, at 10 K/ps from 1,900 to 700 K, at no pressure. r²SCAN relaxed the cells to zero pressure, though a cube keeps a shear stress of about 1 GPa, and aged them: it put a vacancy (neutral, and +2) or a proton at each O, or a hydride beside each metal atom, relaxed, undid that and relaxed again, and kept any form that was over 0.04 eV lower with no O–O or metal–metal bond. A wider search can still find lower ones. A sputtered or ALD film isn't made so, and its structure may differ.", "known_errors": "At 34 sites r²SCAN's search was repeated with twice the effort and another seed. Of their 60 forms, 49 kept their energy within 0.05 eV. Seven came out lower, by up to 0.4 eV (about 30% of r²SCAN's gap), and four higher, by up to 0.75. Forms in five compositions were relaxed again in cells eight times as large, in r²SCAN at the lower cutoff and with no new search. Some bare vacancies then gave their electrons to the band, and fell by 0.4 to 1.5 eV (30% of r²SCAN's gap or more), so the small cell can hold forms that a film wouldn't. They were all three neutral ones whose filled level lay within 0.3 eV of the conduction edge, three of 13 from there to 0.7, and seven of nine at +1 within 0.6, but none of 13 deeper forms. With electrons kept at the defect, 39 levels moved by 0.05 eV (root mean square; 4% of that gap), and 81 formation energies by 0.06, but 20 others, in which more than five atoms move over 0.5 Å, by 0.18 (15%). At the same structures, 16 r²SCAN levels differed in VASP by 0.04 eV, and 40 formation energies by 0.07 (root mean squares; 3 and 5% of the gap). From each method's conduction edge, 29 levels lay on average 0.57 eV higher in r²SCAN than in the RPA with G₀W₀'s edge, and 0.40 higher in HSE06 (19 and 14% of G₀W₀'s gap). DD-PBE0's and HISS's differed from the RPA's by 2 and 5% of it (root mean squares), though their gaps are 17% wider. Where the ionised vacancy barely stays at its site, how far it settles depends on the search. ", "lab_check": "We found no measured thermodynamic level or formation energy of this defect in an amorphous film, so those and their trends with composition are unchecked. In crystalline ZnO, each method makes the vacancy deep, with no stable +1 charge, as is observed. Its filled level's depth there was 32% (1.0 eV) less than its absorption peak's energy in HSE06, which misses our bar of 0.8 eV, and 9 to 11% less in DD-PBE0 and HISS. With no bar set, 53 neutral vacancies' filled levels in amorphous InGaZnO₄ were compared with the mean optical depths of states in two sorts of transistor, which were put down to vacancies only by comparison with DFT. On average HSE06's were 17 and 31% too shallow, DD-PBE0's 36 and 13% too deep, and HISS's within 15%. HSE06's gap of amorphous InGaZnO₄ is 21% under measured ones, and DD-PBE0's and HISS's are 8 to 9% over.", "cell": {"atoms": "In24 Ga36 Zn12 O102", "side_Å": 12.98, "film's_density_g/cm³": 5.81}, "site": "cell 2, site 117 (InGa2), an O that was chosen at random, apart from its cell's others, but its defect then led to a lower form of the cell, in which it needn't be a typical one", "that_O_in_the_perfect_film": {"its_metals_(and_how_many_O_each_has)": "Ga at 1.84 Å (4 O), Ga at 1.85 Å (5 O), In at 2.19 Å (6 O)", "Bader_charge_e": -1.28, "electron's_potential_energy_over_the_mean_at_O_eV": 0.32, "atoms_within_3.5_Å_xyz": "O 0.00 0.00 0.00; Ga 0.07 -1.49 -1.08; Ga -0.98 -0.05 1.57; In -1.17 1.19 -1.41; O -1.39 -0.83 -2.11; O -2.62 0.52 0.18; O 0.54 -0.08 2.69; O -0.19 2.86 -0.74; O 1.91 0.88 -2.12; O -1.65 -1.75 1.97; O -0.48 -3.07 -0.33; O 1.63 -1.92 -1.88; O 3.00 -1.14 0.91"}, "cell's_gap_eV": {"r²SCAN": 1.7, "HSE06": 2.83, "DD-PBE0": 3.84, "HISS": 3.75, "HSE06, relaxed": 2.89}, "calculated_static_permittivity_in_the_correction": 12.9, "charges": [{"charge": "+2", "starting_structures": "27, of which 2 went to another place or bonding", "has_settled_at_another_O_site": {"its_metals_(and_how_many_O_each_has)": "Ga at 1.85 Å (4 O), Ga at 1.89 Å (5 O), Zn at 1.96 Å (4 O)", "Bader_charge_e": -1.32, "electron's_potential_energy_over_the_mean_at_O_eV": 0.41}, "from_the_chosen_site_Å": 3.33, "film's_change": {"furthest_move": "O by 3.27 Å", "move_over_0.5_Å": "5 O, 3 Ga and 2 Zn", "bonds_broken": "5 Ga–O and 2 Zn–O", "bonds_made": "1 In–O, 6 Ga–O and 2 Zn–O"}, "atoms_within_3.5_Å_xyz": "Zn 1.38 0.89 -0.02; O 0.25 1.25 1.48; O 1.18 0.00 -2.08; Ga -1.12 0.25 2.15; O -1.46 -1.46 1.55; Ga 0.15 -1.50 -2.28; O 2.70 -0.84 0.29; O 0.54 -2.81 -1.10; O 1.60 2.27 -1.42; O -2.95 1.08 -0.94; O 0.91 -0.80 3.06; O -2.57 1.34 1.72; O -1.44 -0.94 -2.95; Zn 2.19 -1.80 1.98; Ga 0.63 1.58 -3.06", "formation_energy_eV": {"r²SCAN": 2.79, "HSE06": 3.06, "DD-PBE0": 3.96, "HISS": 4.12, "HSE06, relaxed": 3.13}, "of_which_the_images'_correction_in_r²SCAN_eV": 0.38, "formation_energy_at_the_chosen_site,_before_it_settles_eV": {"r²SCAN": 3.4, "HSE06": 3.58, "DD-PBE0": 4.47, "HISS": 4.53, "HSE06, relaxed": 3.61}}, {"charge": "+1", "starting_structures": "3, of which 1 gave electrons to the conduction band", "trapped_electrons": {"of_the_highest_filled_level": "Ga with 3 O has 30% (and gains 0.48 e), Ga with 4 O has 9% (and gains 0.15 e)", "closest_of_those_metals": "Ga–Ga at 3.25 Å, against 3.19 in the perfect film"}, "film's_change": {"furthest_move": "O by 0.43 Å", "bonds_broken": "1 Zn–O", "bonds_made": "1 Ga–O"}, "trapped_electrons'_Kohn–Sham_level_eV": {"r²SCAN": -0.77, "HSE06": -1.3, "DD-PBE0": -2.2, "HISS": -1.86, "HSE06, relaxed": -1.28}, "formation_energy_eV": {"r²SCAN": 4.25, "HSE06": 4.44, "DD-PBE0": 4.97, "HISS": 5.37, "HSE06, relaxed": 4.37}, "of_which_the_images'_correction_in_r²SCAN_eV": 0.13}, {"charge": "0", "starting_structures": "31, of which 9 gave electrons to the conduction band", "trapped_electrons": {"of_the_highest_filled_level": "Ga with 3 O has 19% (and gains 0.67 e), Ga with 3 O has 18% (and gains 0.56 e)", "closest_of_those_metals": "Ga–Ga at 2.48 Å, against 3.19 in the perfect film"}, "film's_change": {"furthest_move": "Ga by 0.54 Å", "move_over_0.5_Å": "1 Ga", "bonds_broken": "1 Ga–O and 1 Zn–O", "bonds_made": "1 Ga–O"}, "atoms_within_3.5_Å_xyz": "Ga -0.69 -0.36 1.22; Ga 0.09 -1.44 -0.87; In -1.21 1.22 -1.53; O -1.31 -0.81 -2.05; O -2.51 0.51 0.12; O 0.55 -0.02 2.54; O -0.17 2.74 -0.66; O 1.79 0.85 -2.03; O 1.59 -1.95 -1.79; O -1.62 -1.78 2.00; O -0.48 -3.14 -0.31; O 2.96 -1.11 0.90", "trapped_electrons'_Kohn–Sham_level_eV": {"r²SCAN": -1.28, "HSE06": -1.98, "DD-PBE0": -2.91, "HISS": -2.62, "HSE06, relaxed": -2.12}, "formation_energy_eV": {"r²SCAN": 3.79, "HSE06": 3.68, "DD-PBE0": 3.76, "HISS": 4.15, "HSE06, relaxed": 3.64}}], "level_(+2/0)_from_the_conduction_edge_eV": {"r²SCAN": 0.5, "HSE06": 0.31, "DD-PBE0": -0.1, "HISS": 0.02, "HSE06, relaxed": 0.26}, "stable_charge_at_the_conduction_edge,_before_any_hop": {"r²SCAN": "+2", "HSE06": "+2", "DD-PBE0": "0", "HISS": "+2", "HSE06, relaxed": "+2"}, "those_methods_agree_on_it": false, "levels_with_every_charge_at_the_chosen_site_eV": {"(+2/0)": {"r²SCAN": 0.19, "HSE06": 0.05, "DD-PBE0": -0.36, "HISS": -0.19, "HSE06, relaxed": 0.01}, "(+2/+1)": {"r²SCAN": 0.85, "HSE06": 0.86, "DD-PBE0": 0.49, "HISS": 0.84, "HSE06, relaxed": 0.76}, "(+1/0)": {"r²SCAN": -0.47, "HSE06": -0.76, "DD-PBE0": -1.2, "HISS": -1.21, "HSE06, relaxed": -0.74}}, "correlation_energy_U_there,_the_second_electron's_level_less_the_first's_eV": {"r²SCAN": -1.32, "HSE06": -1.61, "DD-PBE0": -1.7, "HISS": -2.05, "HSE06, relaxed": -1.5}, "notes": ["Adding this defect and undoing it lowered the cell by 0.83 eV in r²SCAN, so the search began again from the lower cell, in which the chosen O may have moved, and all values are counted from that."], "note_on_the_runs": "A run of rough relaxations has up to four, with the time of all and the steps of the longest.", "run_times": ["rough r²SCAN relaxations of a search, in our DFT code, 50 runs (173 to 174 atoms): 63 to 2,493 s each on 4 vCPUs (AMD EPYC, Intel Xeon).", "relaxations with a learned potential, and not DFT, 6 runs (173 atoms): 6 to 8 s each on one shared H100.", "r²SCAN relaxation and single point, in our DFT code, 2 runs (174 atoms): 264 to 306 s each on 8 vCPUs (Intel Xeon).", "rough r²SCAN relaxations of a search, in our DFT code, 41 runs (173 to 174 atoms): 8 to 47 s each on one H100.", "r²SCAN relaxation and single point, in our DFT code, 7 runs (173 to 174 atoms): 13 to 22 s each on one H100.", "single points in HSE06, DD-PBE0, HISS, with the search for lower states, in our DFT code, 5 runs (173 to 174 atoms): 39 to 96 s each on one H100.", "HSE06 relaxation and single point, in our DFT code, 5 runs (173 to 174 atoms): 23 to 46 s each on one H100.", "the molecule O₂ in each method, in our DFT code (2 atoms): 42 s on one H200.", "r²SCAN force constants by finite differences, in our DFT code (174 atoms): 502 s on 8 vCPUs (AMD EPYC 9755).", "single points in r²SCAN, HSE06, DD-PBE0, HISS, with the search for lower states, in our DFT code (174 atoms): 132 s on one H100.", "single points in HSE06, with the search for lower states, in our DFT code (174 atoms): 39 s on one H100."]}